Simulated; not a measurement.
{"formula": "Y6SbP2Te3", "space_group": "C2/m", "property": "relaxed structure and formation energy", "method": {"name": "r²SCAN+rVV10", "program": "dft"}, "notes": ["A learned potential took the relaxation's first steps, and DFT finished it. No distortion of lower symmetry was looked for, except any that an order of spins or orbitals brings, so the crystal may be unstable against one.", "The values with spin–orbit coupling rest on a further run, with no atom moved. All the others leave it out.", "The hull is built from a list of measured and predicted phases of these elements, in the same method. Most of those were relaxed by a learned potential and then loosely by DFT, which in a few left the potential's cell as it was.", "In our tests the cohesive energies of 22 transition metals missed by 0.4 eV per atom on average, and a compound carries its elements' errors in proportion.", "The states at the Fermi level are averaged over about 0.1 eV.", "A label such as Y1 counts that element's sites, in the structure's order.", "Our list of phases has no other structure of this formula, so none was compared."], "structure": {"cell": {"a": 18.611, "b": 4.186, "c": 8.576, "beta": 104.58}, "sites": [["Y", "4i", 0.1693, 0, 0.1194], ["Y", "4i", 0.1769, 0, 0.564], ["Y", "4i", 0.4846, 0, 0.7461], ["Sb", "2a", 0, 0, 0], ["P", "4i", 0.331, 0, 0.6622], ["Te", "2c", 0, 0, 0.5], ["Te", "4i", 0.338, 0, 0.1662]], "relaxed_in": "r²SCAN+rVV10", "before_relaxation": {"source": "a calculated one from the Alexandria database", "space_group": "C2/m", "cell": {"a": 18.72, "b": 4.203, "c": 8.622, "beta": 104.66}, "sites": [["Y", "4i", 0.1698, 0, 0.1203], ["Y", "4i", 0.1773, 0, 0.5639], ["Y", "4i", 0.4839, 0, 0.7455], ["Sb", "2a", 0, 0, 0], ["P", "4i", 0.3309, 0, 0.6619], ["Te", "2c", 0, 0, 0.5], ["Te", "4i", 0.3385, 0, 0.1665]]}}, "values": {"formation_energy_eV_per_atom": -1.715, "energy_above_hull_meV_per_atom": 19, "cohesive_energy_eV_per_atom": 5.34, "band_gap_eV": 0.0, "states_at_fermi_level_per_eV_per_atom": 0.29, "unenhanced_sommerfeld_coefficient_mJ_per_K2_per_mol_of_atoms": 0.69, "density_g_per_cm3": 5.65, "volume_Å3_per_atom": 26.94, "magnetic_order": "none", "formation_energy_with_spin_orbit_eV_per_atom": -1.711, "band_gap_with_spin_orbit_eV": 0.0, "states_at_fermi_level_with_spin_orbit_per_eV_per_atom": 0.29, "dimensions_of_bonding": 3, "is_polar": false, "nearest_neighbours_Å": {"Y–P": 2.77, "Y–Sb": 2.98, "Y–Te": 3.04}, "neighbours": {"Y1": "2 P at 2.81 Å, 1 Sb at 3.06 Å and 3 Te (1 at 3.06 and 2 at 3.20 Å)", "Y2": "3 P (1 at 2.78 and 2 at 2.83 Å) and 3 Te (2 at 3.18 and 1 at 3.20 Å) [YP₃Te₃ octahedron, angles 81 to 95°]", "Y3": "1 P at 2.77 Å, 2 Sb at 2.98 Å and 3 Te (2 at 3.04 and 1 at 3.19 Å) [YPTe₃, with angles of 84, 87, 95 and 179°]", "Sb": "6 Y (4 at 2.98 and 2 at 3.06 Å) [octahedron, angles 82 to 98°]", "P": "6 Y at 2.77 to 2.83 Å", "Te1": "6 Y (4 at 3.04 and 2 at 3.20 Å)", "Te2": "6 Y at 3.06 to 3.20 Å"}, "shortest_distances_of_other_pairs_Å": {"Y–Y": 3.78}, "lowest_mixture_of_other_formulas": [{"formula": "Y2PTe", "space_group": "P6_3/mmc", "share_of_atoms": 0.667, "formation_energy_eV_per_atom": -1.838, "structure_is_by_analogy": true}, {"formula": "Y2SbTe", "space_group": "R-3m", "share_of_atoms": 0.333, "formation_energy_eV_per_atom": -1.527, "structure_is_by_analogy": true}], "energy_above_that_mixture_meV_per_atom": 19}, "notes_on_the_results": {"notes": ["Through its 2 P and 3 Te, Y1 shares edges with 8 Y, and corners with 9 Y (Y–P/Te–Y 90 to 177°). Through its 3 P and 3 Te, Y2 shares edges with 12 Y, and corners with 6 Y (Y–P/Te–Y 173 to 180°). Through its 1 P and 3 Te, Y3 shares edges with 5 Y, and corners with 10 Y (Y–P/Te–Y 87 to 180°). That count leaves out Sb.", "The formation energy is relative to hcp Y (ferromagnetic in r²SCAN+rVV10, unlike the real metal; the moments lower that metal by about 40 meV per Y atom), rhombohedral Sb, black P (measured enthalpies usually start from red P or else from white P, which lies higher) and trigonal Te.", "No lower state came from starting with parallel spins."], "on_the_method": {"known_error": "On compounds with a large volume per atom in our tests, it missed measured formation enthalpies by 0.06 eV per atom and volumes by 1.7% on average. Its competing phases and elements may have used any of our builds. Put on one zero, their energies agreed within 0.13 meV per atom in nine of ten, but about one magnetic run in fifty ended in another state."}}, "run_times": {"relaxation_and_ground_state": ["The learned potential PET-MAD, first guess at the structure, which DFT may not use (12 atoms): 15 s on 4 vCPUs (AMD EPYC).", "r²SCAN+rVV10 single point (12 atoms, 36 k-points, spin-polarised): 26 s on 4 vCPUs (AMD EPYC).", "r²SCAN+rVV10 single point, 4 runs (12 atoms): from 6 s (108 k-points, light settings) to 13 s (108 k-points, spin-polarised, light settings) on 16 vCPUs (AMD EPYC), summing to 42 s.", "r²SCAN+rVV10 relaxation (12 atoms, 135 k-points, 5 steps): 14 s on 16 vCPUs (AMD EPYC).", "r²SCAN+rVV10 single point with band energies (12 atoms, 160 k-points, bands at 225 k-points): 19 s on 16 vCPUs (AMD EPYC).", "r²SCAN+rVV10 single point with density of states (12 atoms, 80 k-points, 640-point k-mesh for the density of states): 12 s on 16 vCPUs (AMD EPYC).", "r²SCAN+rVV10+SOC single point with density of states (12 atoms, 80 k-points, 640-point k-mesh for the density of states): 56 s on 16 vCPUs (AMD EPYC).", "Together these used 41 vCPU-minutes."]}}